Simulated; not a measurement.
{"formula": "SrAuSn2", "space_group": "P2_1/m", "property": "Mössbauer parameters", "of": {"nucleus": "197Au"}, "method": {"name": "r²SCAN", "program": "dft", "known_error": "Those of linear gold(I) were 11 to 38% too small, and those of square-planar gold(III) up to 1.9 mm/s off, most of all where the measured one is near zero."}, "notes": ["Spin–orbit coupling is left out, which can move the gradients at and beside Au and Sn. In our tests it moved some heavy elements' by next to nothing, and Bi's in Bi₂Se₃ by over half.", "The line was fitted to shifts from −1.47 to +2.45 mm/s, so one outside that range may be further off.", "The remaining notes are on the crystal's structure and ground state.", "r²SCAN puts grey tin, the reference for Sn, about 0.1 eV per atom too far below white tin, the metal (against the real difference in Mehl et al., arXiv:2010.07168). So a metal's formation energy can be about 0.1 eV too high for each Sn atom, as our fit to measured intermetallics also finds, with a wide scatter. That changes its energy above the hull only where elemental Sn is a competing phase."], "structure": {"cell": {"a": 4.707, "b": 4.609, "c": 10.36, "beta": 101.76}, "sites": [["Sr", "2e", 0.1271, 0.25, 0.2173], ["Au", "2e", 0.3494, 0.25, 0.6617], ["Sn", "2e", 0.3967, 0.25, 0.9243], ["Sn", "2e", 0.7632, 0.25, 0.4997]], "relaxed_in": "r²SCAN", "starting_structure": "a calculated one from the Alexandria database"}, "values": {"sites": {"Au": {"isomer_shift_mm_per_s": null, "quadrupole_splitting_mm_per_s": -1.04, "Vzz_1e21_V_per_m2": -9.77, "asymmetry": 0.03, "Vzz_axis": "towards a neighbouring Sn"}}}, "ground_state": {"method": "r²SCAN", "program": "dft", "energy_above_hull_meV_per_atom": 6, "magnetic_order": "none"}, "notes_on_the_results": {"notes": ["The parameters are for atoms at rest. Velocities are for the γ ray of 77.3 keV. The splitting has the sign of eQVzz, for the ground level's tabulated quadrupole moment Q of +547 mb (Stone, IAEA, INDC(NDS)-0833, 2021).", "At Au the isomer shift comes out as +2.95 mm/s.", "By Löwdin's projections in the DFT code, Au's d orbitals hold 9.63 electrons, and dxy + dx²−y² − (dxz + dyz)/2 − dz² is +0.01, with z along the axis of Vzz. These counts move charge from anions to cations, so they compare only between sites with like neighbours, and to about 0.03 electron. A positive imbalance makes Vzz more positive, but uneven p orbitals, which aren't counted, often outweigh it.", "The isomer shift is against a source in Pt, from the density at the nucleus by a straight line that is fitted to the measured shifts of 12 sites. It misses those by nearly a fifth of their range, so the shift isn't given as a value."]}, "run_times": {"this_property": ["r²SCAN single point with electric field gradients (8 atoms, 1,848 k-points): 90 s on 16 vCPUs (Intel Xeon).", "r²SCAN single point with electric field gradients on a coarser k-mesh as a check (8 atoms, 880 k-points): 2.2 min on 4 vCPUs (Intel Xeon).", "r²SCAN single point (8 atoms, 420 k-points): 15 s on 16 vCPUs (AMD EPYC).", "Together these used 37 vCPU-minutes."]}}